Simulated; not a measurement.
{"formula": "ZrRh3", "space_group": "Pm-3m", "property": "the elastic constants, and the bulk, shear and Young's moduli, in a hybrid", "method": {"name": "small strains in a hybrid, starting from the crystal as relaxed in HSEsol", "program": "dft", "run_in": "HSEsol", "as_run": ["The DFT code strained the relaxed crystal in HSEsol. Its stresses are corrected for a coarse k-mesh by runs of r²SCAN. r²SCAN has next to no gap there, so that correction is rough."], "in_general": "The crystal is strained slightly along each independent direction, in the hybrid that relaxed it and its own magnetic order. Each cell's atoms are relaxed on a coarse k-mesh, and r²SCAN's change of stress on a fine one corrects for that, except in a magnetic or correlated insulator, or where a strain nearly closes r²SCAN's gap. The moduli are Hill's means at 0 K. The DFT code relaxes the crystal and each strained cell's atoms, and gives the stresses. Our own scripts combine them and fit the constants.", "caveats": ["Those differ slightly, which adds to the error of any difference between the runs, and can by itself fail a check."]}, "caution": "Some of these results are doubtful; see the notes after them.", "structure": {"cell": {"a": 3.88}, "sites": [["Zr", "1a", 0, 0, 0], ["Rh", "3c", 0, 0.5, 0.5]], "relaxed_in": "HSEsol", "starting_structure": "a measured one from the Crystallography Open Database"}, "values": {"bulk_modulus_in_GPa": 257, "shear_modulus_in_GPa": 144, "Young's_modulus_in_GPa": 363}, "notes_on_the_results": {"notes": ["The DFT code strained the relaxed crystal in HSEsol. Its stresses are corrected for a coarse k-mesh by runs of r²SCAN. r²SCAN has next to no gap there, so that correction is rough.", "Elastic constants in GPa (atoms relaxed under strains of about 2%): C₁₁ = 401, C₁₂ = 185, C₄₄ = 174.", "A polycrystal, by Hill's mean: bulk modulus 257 GPa, shear modulus 144 GPa, Young's modulus 363 GPa, Poisson's ratio 0.26.", "With 686 k-points on the coarse mesh in place of 500, the bulk and shear moduli are 257 and 143 GPa, and single strains' stiffnesses move by up to 1%.", "Held at the hybrid's lattice and not its own, and with its atoms relaxed, r²SCAN gives a bulk modulus of 274 GPa and a shear modulus of 137 GPa."], "on_the_method": {"caveats": ["With 686 k-points on the coarse mesh in place of 500, the bulk and shear moduli are 257 and 143 GPa, and single strains' stiffnesses move by up to 1%."]}}, "run_times": {"this_calculation": ["r²SCAN relaxation in a fixed cell for the elastic constants, 3 runs (4 atoms, 19×19×19 k-mesh, 1 step): 8 to 14 s each on 16 vCPUs, summing to 35 s.", "HSEsol relaxation in a fixed cell for the elastic constants, 2 runs (4 atoms, 500 k-points, 1 step): 49 to 52 s each on 16 vCPUs (Intel Xeon).", "r²SCAN single point for the elastic constants, 4 runs (4 atoms): from 4 s (500 k-points) to 5 s (686 k-points) on 4 vCPUs (AMD EPYC), summing to 18 s.", "r²SCAN single point for the elastic constants, 2 runs (4 atoms, 19×19×19 k-mesh): 7 to 11 s each on 16 vCPUs (AMD EPYC).", "HSEsol single point for the elastic constants, 2 runs (4 atoms, 686 k-points): 51 to 75 s each on 16 vCPUs.", "Together these used 76 vCPU-minutes."]}}